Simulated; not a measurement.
{"formula": "K3Tl4I8", "space_group": "C2/m", "property": "Bader charges", "method": {"name": "r²SCAN+rVV10, with Bader's analysis of the density", "program": "our DFT code", "known_error": "In our tests on over 100 crystals, our DFT code's and VASP's mean charges of an element differed by 0.01 e in the median, and by about 0.3 e at most, in perchlorates, where our DFT code's match a calculation with all the electrons."}, "notes": ["Sites are numbered by element in the order of the structure's list, and are given only where an element's atoms differ by 0.05 e or more.", "A Bader charge is not an oxidation state: in a salt it's usually smaller, and in an alloy it also counts how the atoms share the space.", "Our own script averages the atoms' charges, and gives any maximum of the density on a bond between two like atoms of a non-metal or metalloid to those atoms.", "Electrons between the atoms, as in an electride, count as an atom's unless the density has a maximum there.", "The values leave out spin–orbit coupling.", "The remaining notes are on the crystal's structure and ground state.", "Without a U, r²SCAN+rVV10 can turn an insulating oxide or halide with moments into a metal.", "r²SCAN+rVV10 can give a metal moments that are too large, or that the real one lacks, and can choose the wrong order."], "values": {"mean_charges_e": {"K": 0.83, "Tl": 0.62, "I": -0.62}, "charges_of_unlike_sites_e": {"Tl1": 0.6, "Tl2": 0.7, "Tl3": 0.59, "I1": -0.7, "I2": -0.59, "I3": -0.56, "I4": -0.63}, "mean_basin_volumes_Å3": {"K": 22.7, "Tl": 32.4, "I": 54.9}}, "structure": {"cell": {"a": 13.88, "b": 13.87, "c": 9.787, "beta": 134.83}, "sites": [["K", "2a", 0, 0, 0], ["K", "4e", 0.25, 0.25, 0], ["Tl", "2b", 0, 0.5, 0], ["Tl", "2d", 0, 0.5, 0.5], ["Tl", "4f", 0.25, 0.25, 0.5], ["I", "4g", 0, 0.2493, 0], ["I", "4h", 0, 0.2658, 0.5], ["I", "4i", 0.2651, 0, 0.4993], ["I", "4i", 0.2669, 0, 0.0341]], "relaxed_in": "r²SCAN+rVV10", "starting_structure": "a calculated one from the Alexandria database"}, "ground_state": {"method": "r²SCAN+rVV10", "program": "our DFT code", "energy_above_hull_meV_per_atom": 53, "magnetic_order": "antiferromagnetic"}, "notes_on_the_results": {"notes": ["The basins leave out 5% of the cell, where the density is under 0.001 electrons per bohr³.", "The remaining notes are on the crystal's structure and ground state.", "Spin–orbit coupling takes the ground state's density of states at the Fermi level from 0.13 to 0.16 per eV per atom."]}, "run_times": {"this_property": ["Our DFT code, r²SCAN+rVV10 single point with Bader charges (30 atoms, 72 k-points, spin-polarised): 6.8 min on 16 vCPUs (Intel Xeon)."]}}